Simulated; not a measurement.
{"formula": "Ce3Si2", "space_group": "P4/mbm", "property": "Bader charges", "method": {"name": "r²SCAN, with Bader's analysis of the density", "program": "our DFT code", "known_error": "In our tests on over 100 crystals, our DFT code's and VASP's mean charges of an element differed by 0.01 e in the median, and by about 0.3 e at most, in perchlorates, where our DFT code's match a calculation with all the electrons."}, "notes": ["Sites are numbered by element in the order of the structure's list, and are given only where an element's atoms differ by 0.05 e or more.", "A Bader charge is not an oxidation state: in a salt it's usually smaller, and in an alloy it also counts how the atoms share the space.", "Our own script averages the atoms' charges, and gives any maximum of the density on a bond between two like atoms of a non-metal or metalloid to those atoms.", "Electrons between the atoms, as in an electride, count as an atom's unless the density has a maximum there.", "The remaining notes are on the crystal's structure and ground state.", "r²SCAN leaves the 4f electron of trivalent Ce at the Fermi level, which can make an insulator a metal. A partly filled 4f shell has several states in r²SCAN, and a calculation can end in one that is up to 0.1 eV per atom above the lowest.", "r²SCAN can give a metal moments that are too large, or that the real one lacks, and can choose the wrong order."], "caution": "The crystal's structure or ground state is in some doubt; see the notes after the results.", "values": {"mean_charges_e": {"Ce": 0.98, "Si": -1.47}, "charges_of_unlike_sites_e": {"Ce1": 0.74, "Ce2": 1.1}, "mean_basin_volumes_Å3": {"Ce": 25.1, "Si": 26.8}}, "structure": {"cell": {"a": 7.793, "c": 4.241}, "sites": [["Ce", "2a", 0, 0, 0], ["Ce", "4h", 0.178, 0.678, 0.5], ["Si", "4g", 0.3893, 0.8893, 0]], "relaxed_in": "r²SCAN", "starting_structure": "a calculated one from the Materials Project"}, "ground_state": {"method": "r²SCAN", "program": "our DFT code", "energy_above_hull_meV_per_atom": 17, "magnetic_order": "ferrimagnetic", "kind_of_order_is_decided_in_this_method": false}, "notes_on_the_results": {"notes": ["The remaining notes are on the crystal's structure and ground state.", "The magnetic order is undecided, since the lowest states are too close to rank with confidence.", "In its magnetic order, a distortion strains the crystal by up to 0.3% and shifts atoms by up to 0.02 Å, which is averaged out in the structure that is given."]}, "run_times": {"this_property": ["Our DFT code, r²SCAN single point with Bader charges (20 atoms, 192 k-points, spin-polarised): 7.3 min on 16 vCPUs (AMD EPYC)."]}}